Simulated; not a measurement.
{"formula": "RuSe2", "space_group": "Pnnm", "property": "band gap", "method": {"name": "HSE06, without phonons or spin–orbit coupling, but for the values that name the coupling", "program": "dft"}, "notes": ["HSE06's band edges were sought on its k-mesh, at points where the ground state's bands lie at or near their edges, and where its own levels pointed to a narrower gap. So a place that symmetry doesn't fix is usually taken from those bands, and is only rough.", "Coordinates of k are in the reciprocal axes of the conventional cell."], "caution": "The crystal's structure or ground state is in some doubt; see the notes after the results.", "values": {"band_gap_eV": 1.38, "gap_type": "indirect", "valence_top_at": "near k = (0.42, 0, 0)", "conduction_bottom_at": "near k = (0, 0.2, 0)", "least_direct_gap_eV": 1.98, "least_direct_gap_at": "Γ", "band_gap_with_spin_orbit_eV": 1.37}, "measured": ["Measured on RuSe2 (Pa-3): band gap 0.76 eV (single crystal, optical absorption).", "Measured on RuSe2 (Pa-3): band gap 0.9 eV.", "Measured on RuSe2 (Pa-3): optical gap 1.0 eV (300 K, direct)."], "structure": {"cell": {"a": 4.901, "b": 5.984, "c": 3.762}, "sites": [["Ru", "2a", 0, 0, 0], ["Se", "4g", 0.2091, 0.374, 0]], "relaxed_in": "r²SCAN", "starting_structure": "a calculated one from the Alexandria database"}, "ground_state": {"method": "r²SCAN", "program": "dft", "energy_above_hull_meV_per_atom": 13, "band_gap_eV": 0.82, "magnetic_order": "none"}, "notes_on_the_results": {"notes": ["The gap with spin–orbit coupling is HSE06's, less the 0.01 eV that the coupling takes from the gap in r²SCAN on this structure.", "The remaining notes are on the crystal's structure and ground state.", "The crystal lies 13 meV per atom above another structure of this formula, a measured one (COD 9014395) in space group Pa-3."], "on_the_method": {"known_error": "In our tests on 13 compounds of Ru, Rh or Os without moments, to which it gave under 2.3 eV, HSE06's gap was always wider than the measured one, by 0.35 eV on average."}}, "run_times": {"this_property": ["HSE06 single point with band energies (6 atoms, 180 k-points, bands at 12 k-points): 24 s on 16 vCPUs (AMD EPYC).", "r²SCAN+SOC single point with band energies (6 atoms, 120 k-points, with a search for the band edges over many further k-points): 9 s on 16 vCPUs (AMD EPYC).", "Together these used 8.8 vCPU-minutes.", "Of these, the runs added for a study of the band edges with spin–orbit coupling (methods run: r²SCAN+SOC) used 2.4 vCPU-minutes.", "A calculation may also rest on runs that weren't added for it."]}}